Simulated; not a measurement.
{"formula": "Ba2CeThS6", "space_group": "P2_1/c", "property": "electric field gradients and quadrupole couplings", "method": {"name": "r²SCAN+rVV10", "program": "dft", "known_error": "In our tests on 74 crystals, 83 quadrupole couplings of various elements lay typically 10% from the measured ones, and within 25% four times in five, though small ones can be far off."}, "notes": ["The gradients are for atoms at rest. Vzz is the tensor's principal value of largest size. A coupling is the size of eQVzz/h, for the isotope's tabulated quadrupole moment Q (Stone, IAEA, INDC(NDS)-0833, 2021). A site's number counts its element's sites in the structure's order.", "Spin–orbit coupling is left out, which can move the gradients at and beside Ce and Th. In our tests it moved some heavy elements' by next to nothing, and Bi's in Bi₂Se₃ by over half.", "We haven't compared a gradient at Th with measurement, so the known error doesn't cover it.", "The remaining notes are on the crystal's structure and ground state.", "r²SCAN leaves the 4f electron of trivalent Ce at the Fermi level, which can make an insulator a metal. A partly filled 4f shell has several states in r²SCAN, and a calculation can end in one that is up to 0.1 eV per atom above the lowest.", "The gap in r²SCAN+rVV10 is typically 20 to 30% too narrow, by our tests.", "With spin–orbit coupling a gap in r²SCAN+rVV10 is usually too narrow, so it needn't be nearer the real one than the gap without."], "caution": "Some of these results are doubtful; see the notes after them.", "values": {"sites": {"Ba": {"Vzz_1e21_V_per_m2": -4.97, "asymmetry": 0.15, "isotope": "137Ba", "quadrupole_coupling_size_MHz": 28.4, "highest_NQR_line_MHz": 14.2}, "Ce": {"Vzz_1e21_V_per_m2": 1.8, "asymmetry": 0.91}, "Th": {"Vzz_1e21_V_per_m2": -4.28, "asymmetry": 0.73, "isotope": "229Th", "quadrupole_coupling_size_MHz": 322, "highest_NQR_line_MHz": 89.0}, "S1": {"Vzz_1e21_V_per_m2": 1.79, "asymmetry": 0.9, "Vzz_axis": "at 85° to its shortest bond (to Ce)", "isotope": "33S", "quadrupole_coupling_size_MHz": 3.01, "highest_NQR_line_MHz": 1.69}, "S2": {"Vzz_1e21_V_per_m2": 1.7, "asymmetry": 0.2, "Vzz_axis": "at 86° to its shortest bond (to Ce)", "isotope": "33S", "quadrupole_coupling_size_MHz": 2.85, "highest_NQR_line_MHz": 1.43}, "S3": {"Vzz_1e21_V_per_m2": -0.92, "asymmetry": 0.54, "Vzz_axis": "towards a neighbouring Th", "isotope": "33S", "quadrupole_coupling_size_MHz": 1.55, "highest_NQR_line_MHz": 0.81}}}, "structure": {"cell": {"a": 7.262, "b": 7.609, "c": 12.724, "beta": 124.65}, "sites": [["Ba", "4e", 0.2301, 0.0668, 0.7498], ["Ce", "2a", 0, 0, 0], ["Th", "2d", 0.5, 0, 0.5], ["S", "4e", 0.1421, 0.2018, 0.4481], ["S", "4e", 0.249, 0.6976, 0.4485], ["S", "4e", 0.346, 0.0285, 0.2472]], "relaxed_in": "r²SCAN+rVV10", "starting_structure": "a calculated one from the Alexandria database"}, "ground_state": {"method": "r²SCAN+rVV10", "program": "dft", "energy_above_hull_meV_per_atom": 37, "magnetic_order": "none"}, "notes_on_the_results": {"notes": ["By Löwdin's projections, S1's p orbital along the axis of Vzz holds 1.58 electrons, and the two across it 1.56 each on average; S2's p orbital along the axis of Vzz holds 1.58 electrons, and the two across it 1.56 each on average; S3's p orbital along the axis of Vzz holds 1.53 electrons, and the two across it 1.58 each on average. These counts move charge from anions to cations, so they compare only between sites with like neighbours, and to about 0.03 electron. In our tests an imbalance of under 0.2 electron followed the gradient poorly.", "Where the asymmetry is near 1, Vzz's sign and axis say little.", "The remaining notes are on the crystal's structure and ground state.", "Its Ce comes out tetravalent, with no moment, which is doubtful in a compound without N, O, F or Cl: in our tests Ce was trivalent in all 30 such compounds that had a gap and a measured structure, though most of their formulas ask for that. So the real crystal, if it exists, may have moments on Ce, and then a narrower gap or none, whatever the method's usual error."]}, "run_times": {"this_property": ["r²SCAN+rVV10 single point with electric field gradients (20 atoms, 72 k-points): 30 s on 16 vCPUs (Intel Xeon).", "r²SCAN+rVV10 single point (20 atoms, 72 k-points): 43 s on 16 vCPUs (Intel Xeon).", "Together these used 19 vCPU-minutes."]}}